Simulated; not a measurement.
{"formula": "BaCaNi", "space_group": "P2_1/m", "property": "orbital make-up of the electronic states", "method": {"name": "r²SCAN+rVV10, with Löwdin's projections of the states", "program": "our DFT code", "known_error": "In our tests on 61 crystals, our DFT code and VASP agreed within 0.05 eV on a centre and 1 point on a share nine times in ten, but another choice of orbitals often changes a share by 10 to 60% of itself, and typically moves a centre by 0.1 eV, or by 0.3 for an early metal's d and 0.7 for a metal's p."}, "notes": ["Our DFT code projects the states on free atoms' orbitals, made orthogonal by Löwdin's method, and our own script averages over energy, so counts and shares are approximate.", "A shell's centre is the mean energy of the middle 80% of its filled states, over all its element's atoms, and its marks are the means around their 10% and 90% points. Its count includes its share of the bonds, so a formally empty shell has one too.", "Energies are from the Fermi level, and states are counted down to −12 eV, or −17 for Ba 5p. A shell may have gaps between its marks, so its centre is a mean and needn't be a level. Weight in a distant band can pull a mark far out, and the centre too.", "Densities of states are of both spins, and are converged to about 5%, except beside narrow peaks and in dips. Those at the Fermi level are averaged over about 0.1 eV, so beside a steep edge they take in its tail.", "The rest of the states lies in shells that aren't named, such as most elements' outer s, or in no orbital, as between the atoms. Most metals' empty p shells aren't projected on, so their neighbours' counts and shares take in part of that weight.", "The empty d shells of Ba and Ca are projected on for the shares, and not for the counts.", "The d shells of Ba and Ca are wide enough to take in part of the neighbours' states, so their weight at the Fermi level can be too high.", "These states are calculated without spin–orbit coupling, which would split Ba 5p."], "structure": {"cell": {"a": 6.074, "b": 4.157, "c": 8.333, "beta": 100.35}, "sites": [["Ba", "2e", 0.2071, 0.25, 0.3182], ["Ca", "2e", 0.3216, 0.25, 0.8622], ["Ni", "2e", 0.8993, 0.25, 0.9744]], "relaxed_in": "r²SCAN+rVV10", "starting_structure": "a calculated one from the Alexandria database"}, "values": {"filled_shells": {"Ba 5p": {"electrons_per_atom": 6.0, "centre_eV": -14.09, "lower_mark_eV": -14.3, "upper_mark_eV": -14.0}, "Ni 3d": {"electrons_per_atom": 9.1, "centre_eV": -1.44, "lower_mark_eV": -2.2, "upper_mark_eV": -0.5}}, "states_at_the_fermi_level_per_eV_per_atom": 0.57, "mean_states_per_eV_per_atom_in_ranges_from_the_fermi_level": {"−1.5 to 0 eV": 1.54, "−0.3 to 0 eV": 1.15, "0 to 0.3 eV": 0.54, "0 to 1.5 eV": 1.11}, "shares_at_the_fermi_level_percent": {"Ba 5d": 35, "Ni 3d": 30, "Ca 3d": 12, "the rest": 23}, "states_at_the_fermi_level_per_eV_per_atom_of_its_element": {"Ba 5d": 0.6, "Ca 3d": 0.21, "Ni 3d": 0.51}}, "ground_state": {"method": "r²SCAN+rVV10", "program": "our DFT code", "energy_above_hull_meV_per_atom": 67, "magnetic_order": "none"}, "notes_on_the_results": {"notes": ["Within 1.5 eV of the Fermi level the density of states, per eV and atom and averaged over about 0.1 eV, is highest (2.01) at −1.35 eV. It stays above half of that from −2.23 to −0.08 eV, which reaches beyond those 1.5 eV. Within 1.5 eV of the Fermi level it is lowest (0.43) at +0.10 eV."]}, "run_times": {"this_property": ["Our DFT code, r²SCAN+rVV10 single point with density of states, 2 runs (6 atoms, 270 k-points, 1,408-point k-mesh for the density of states): 31 to 39 s each on 16 vCPUs (AMD EPYC).", "Of these, the runs added for the analysis of the shells (methods run: r²SCAN+rVV10) used 10 vCPU-minutes.", "Of these, the runs added for the analysis of the Fermi level (methods run: r²SCAN+rVV10) used 8.3 vCPU-minutes.", "A calculation may also rest on runs that weren't added for it."]}}